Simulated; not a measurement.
{"title": "Ge₂H₆(g) → GeH₃* + GeH₃*, at the two atoms of one dimer (bare Si and bare Si) on otherwise H-covered Si(001)-2×1, with one Sn atom in the nearest like top site that isn't bonded to the site", "sort": "dissociative adsorption", "process": "epitaxy on Si from the vapour, or its doping, pretreatment or contamination", "equation": "Ge₂H₆(g) → GeH₃* + GeH₃*", "surface": "H-covered Si(001)-2×1, with one Sn atom in the nearest like top site that isn't bonded to the site: rows of dimers, eight to a cell. Each dangling bond bears H, except at the reacting site. The site is the two atoms of one dimer (Si and Si), which are bare. What it costs to uncover a site isn't counted. In the equation, * marks a group on the surface.", "molecules": ["digermane"], "series": [{"series": "dissociative adsorption, as a guest atom changes (reaction: Ge₂H₆(g) → GeH₃* + GeH₃*; crystal: Si; face: (001)-2×1; cover of the other sites: H; at the two atoms of one dimer (bare Si and bare Si))", "what_changes": "a guest atom", "here": "with one Sn atom in the nearest like top site that isn't bonded to the site"}, {"series": "dissociative adsorption, as the reaction changes (crystal: Si; face: (001)-2×1; cover of the other sites: H; a guest atom: with one Sn atom in the nearest like top site that isn't bonded to the site; at the two atoms of one dimer (bare Si and bare Si))", "what_changes": "the reaction", "here": "Ge₂H₆(g) → GeH₃* + GeH₃*"}], "method": {"slab": "The slab has 7 atomic layers, and was built at the bulk's r²SCAN+rVV10 lattice constants. Its lowest two layers are held, as is the underside's ending of H. The top's reconstruction and cover were chosen, and weren't tested against others. For this record DFT relaxed all but the 64 held atoms of the slab's 158 (SnSi₁₁₁H₄₆), in a periodic cell of 15.37 by 15.37 Å at 90° (2.36 nm²) that is 27.5 Å high.", "dft": "Plane-wave PAW DFT in our DFT code, with a cutoff of 510 eV (around which the plane waves fade out), the single k-point (0.25, 0.25), Gaussian smearing of 0.02 eV and a dipole correction. Each gas is one molecule in a box, at the same cutoff. Structures were converged on r²SCAN+rVV10's own forces, to 0.03 eV/Å unless a doubt says otherwise, by our optimiser, in which a learned potential only chooses the next point. Each energy is then a single point with a search for lower electronic states, magnetic ones included. The values in HSE06-D3(BJ), rev-vdW-DF2, RPBE and ωB97M-V are such single points on r²SCAN+rVV10's structures, and not those methods' own minima or saddles. RPBE has no dispersion term, so can put a state that dispersion binds, as it does a large adsorbed molecule, far too high.", "search": "Paths were searched with the potential PET-MAD (PET-MAD-S 1.6, learned from r²SCAN without spin), with D3(BJ) added. From 2 choices of reacting atoms it relaxed 308 poses with the bonds half made, tried to climb from 29 of them to saddles, and drove the bonds from 30 other starts, and found 32 paths, repeats included. 4 of the lowest paths were then tried in DFT. A path, or another reaction altogether, may exist.", "zero_point_terms": "They are harmonic, from the vibrations of 14 atoms at and around the reacting bonds, with all the others held. Each is for r²SCAN+rVV10's own states, and needn't suit a method whose value is between others.", "warnings": "The optimiser's points go through the program's interface for dynamics, which can warn of a trajectory's energy whenever the search jumps to an unrelated structure. A real change of electronic state at a given structure shows against its single point, and is then listed as a doubt."}, "known_errors": ["This sort of step missed our check against measurements. Against 3 measured activation energies of hydrides' and HCl's sticking on Si(001) and Ge(001), with zero-point terms added and the lowest of our mechanisms for each, r²SCAN+rVV10 was off by 0.33 eV on average (98% of their mean size), and too low in each. On the same structures the error was 0.26 eV (77%) in HSE06-D3(BJ), 0.21 eV (62%) in rev-vdW-DF2, 0.19 eV (57%) in RPBE. An apparent activation energy of sticking is only a rough measure of the saddle's energy from the gas.", "In 94 random steps of this kind, a second search with two to four times the tries found a path more than 0.1 eV lower, or one with no barrier, in 6, where barriers averaged 1.0 eV. Six slower ones hadn't ended, and neither search can find a mechanism that wasn't among its routes.", "On our structures, mostly of non-metals, VASP's single points repeated 133 of r²SCAN+rVV10's barriers to 0.008 eV on average (1% of their mean size), and 159 reaction energies to 0.012 eV (1%). A finer k-mesh moved such values by under 0.01 eV on average (under 1%), and by 0.17 eV at most.", "Energies are electronic ones, extrapolated to no smearing, with no zero-point, thermal or entropy terms and no spin–orbit coupling. They hold for this slab and coverage, and the slab's size wasn't varied for this case."], "reacting_bonds": {"where_the_product's_search_began": "GeH₃ goes to a surface Si atom and GeH₃ to the other", "bonds_to_form": ["Ge159–Si12", "Ge160–Si11"], "bonds_to_break": ["Ge159–Ge160"]}, "outcome": "No path for this step was found, so the barrier is unknown. One search ended thus: “It reacted in another way first.” The product is the lowest that a separate search with the potential found, relaxed by DFT.", "values": [{"quantity": "barrier", "definition": "No path was found.", "eV": null}, {"quantity": "adsorption energy", "definition": "The energy of the adsorbed complex less that of the reactants apart. It's negative where the gas binds, before it reacts. Only places near the reacting sites were searched.", "eV": {"r²SCAN+rVV10": -0.51, "HSE06-D3(BJ)": -0.72, "rev-vdW-DF2": -0.51, "RPBE": 0.25}, "agreement": "The slab's 3 methods with dispersion agree on the sign, and span 0.21 eV, or 41% of r²SCAN+rVV10's value. RPBE, without dispersion, has the opposite sign to r²SCAN+rVV10.", "zero_point_term_to_add_eV": {"r²SCAN+rVV10": 0.01}}, {"quantity": "reaction energy", "definition": "The energy of the surface after the step less that of the reactants apart. It's negative where the step releases energy.", "eV": {"r²SCAN+rVV10": -2.67, "HSE06-D3(BJ)": -2.89, "rev-vdW-DF2": -2.47, "RPBE": -1.82}, "agreement": "The slab's 3 methods with dispersion agree on the sign, and span 0.42 eV, or 16% of r²SCAN+rVV10's value. RPBE, without dispersion, has the same sign as r²SCAN+rVV10.", "zero_point_term_to_add_eV": {"r²SCAN+rVV10": 0.03}}], "notes": ["HSE06-D3(BJ)'s values are less sure, since the program warned of the surface before the step (dispersion reference change)."], "states": {"about": "All of these are r²SCAN+rVV10's, unless a key names another method. An atom's number is its place in the cell, and a bonded neighbour is any atom within about 1.3 times the sum of the covalent radii, which at a saddle can be a mere contact. Energies count from the surface before the step, with any arriving gas far away. Stiff vibrations are the harmonic ones above 1300 cm⁻¹, of the atoms around the reacting bonds alone. Bader's charges are left out where their basins were doubtful, and on a slab with covalent bonds between like atoms, where their signs can mislead. Löwdin's are on another scale, and are too positive by the electrons that their orbitals miss, as their mean shows. A slab's gap and edges are those of the whole thin slab at its k-points, surface states and underside included, so they aren't the material's own. Those points omit Γ, so they can overstate even the slab's gap, and serve only to compare states. Where a molecule has no bound empty level, its LUMO is a state of its box. The dipole is the whole cell's, and is positive where its positive end is on top.", "in_order": [{"state": "the surface before the step", "is": "a minimum", "bonded_neighbours_Å": {"Si11": "Si12 2.31, Si27 2.31, Si23 2.31", "Si12": "Si11 2.31, Si28 2.38, Si24 2.39"}, "loewdin_charges_e": {"Si11": 0.23, "Si12": -0.15, "mean of all atoms": 0.04}, "gap_eV": {"r²SCAN+rVV10": 1.19, "HSE06-D3(BJ)": 1.58}, "band_edges_from_the_vacuum_eV": {"r²SCAN+rVV10": {"highest_filled": -5.14, "lowest_empty": -3.95}, "HSE06-D3(BJ)": {"highest_filled": -5.33, "lowest_empty": -3.74}}, "dipole_e_Å": 0.15}, {"state": "the arriving gas", "is": "a molecule of Ge₂H₆", "lengths_Å": {"Ge159–Ge160": 2.4}, "stiff_vibrations_per_cm": [2136, 2141, 2145, 2146, 2155, 2156], "bonded_neighbours_Å": {"Ge159": "H166 1.52, H165 1.52, H164 1.52, Ge160 2.40", "Ge160": "H162 1.52, H163 1.52, H161 1.52, Ge159 2.40"}, "loewdin_charges_e": {"Ge159": 0.28, "Ge160": 0.28, "mean of all atoms": 0.04}, "homo_lumo_gap_eV": {"r²SCAN+rVV10": 6.99, "HSE06-D3(BJ)": 7.16}}, {"state": "the adsorbed complex", "is": "a minimum off the path, the lowest that was found with the gas whole, which may lie at another site", "energy_eV": -0.51, "lengths_Å": {"Ge159–Ge160": 2.4, "H161–Si11": 1.81, "Ge160–Si11": 3.26}, "stiff_vibrations_per_cm": [1749, 2136, 2154, 2160, 2173, 2179], "bonded_neighbours_Å": {"Si11": "H161 1.81, Si23 2.33, Si27 2.33, Si12 2.38", "Ge159": "H164 1.52, H165 1.52, H166 1.52, Ge160 2.40", "Ge160": "H163 1.52, H162 1.52, H161 1.60, Ge159 2.40", "H161": "Ge160 1.60, Si11 1.81"}, "loewdin_charges_e": {"Si11": 0.24, "Ge159": 0.29, "Ge160": 0.38, "H161": -0.07, "mean of all atoms": 0.04}, "gap_eV": {"r²SCAN+rVV10": 1.33, "HSE06-D3(BJ)": 1.76}, "dipole_e_Å": 0.53, "other_bonds_since_the_reactants": "Si11–H161 formed"}, {"state": "the surface after the step", "is": "a minimum", "energy_eV": -2.67, "lengths_Å": {"Ge159–Si12": 2.37, "Ge160–Si11": 2.37, "Ge159–Ge160": 4.15}, "stiff_vibrations_per_cm": [2115, 2116, 2126, 2130, 2133, 2135], "bonded_neighbours_Å": {"Si11": "Si27 2.34, Si23 2.34, Si12 2.41, Ge160 2.37", "Si12": "Si28 2.36, Si24 2.36, Si11 2.41, Ge159 2.37", "Ge159": "H165 1.53, H164 1.53, H166 1.53, Si12 2.37", "Ge160": "H163 1.53, H161 1.53, H162 1.53, Si11 2.37"}, "loewdin_charges_e": {"Si11": 0.05, "Si12": 0.04, "Ge159": 0.24, "Ge160": 0.24, "mean of all atoms": 0.04}, "gap_eV": {"r²SCAN+rVV10": 1.99, "HSE06-D3(BJ)": 2.44}, "band_edges_from_the_vacuum_eV": {"r²SCAN+rVV10": {"highest_filled": -5.37, "lowest_empty": -3.38}, "HSE06-D3(BJ)": {"highest_filled": -5.63, "lowest_empty": -3.18}}, "dipole_e_Å": 0.2}]}, "structures": {"about": "Positions in Å of the reacting groups and the atoms that hold them, with the vacuum along +z. The slab is periodic in its plane, so two bonded atoms may be printed a cell apart. The minima and saddles are r²SCAN+rVV10's.", "the surface before the step": "Si11 8.77 7.74 14.52; Si12 10.97 7.69 15.21; Si23 7.77 5.81 13.75; Si24 11.44 5.82 13.81; Si27 7.79 9.69 13.76; Si28 11.42 9.56 13.80", "the surface after the step": "Si11 8.41 7.75 14.99; Si12 10.82 7.69 14.99; Si23 7.76 5.86 13.77; Si24 11.43 5.77 13.77; Si27 7.81 9.64 13.74; Si28 11.43 9.61 13.76; Ge159 11.68 7.62 17.20; Ge160 7.54 7.84 17.19; H161 8.31 8.86 18.02; H162 6.07 8.25 17.15; H163 7.64 6.48 17.89; H164 13.14 7.16 17.17; H165 11.61 8.98 17.88; H166 10.88 6.62 18.04"}, "run_times": ["relaxations with the learned potential PET-MAD and D3(BJ) (158 atoms): 86 s on 8 vCPUs (AMD EPYC).", "r²SCAN+rVV10 relaxation in our DFT code, with the learned potential PET-MAD choosing the steps, 10 runs (158 to 166 atoms): 70 to 151 s each on 16 vCPUs (AMD EPYC).", "r²SCAN+rVV10 single point in our DFT code, with a search for lower electronic states, 10 runs (158 to 166 atoms): 96 to 306 s each on 16 vCPUs (AMD EPYC, Intel Xeon).", "search for the step's paths with the learned potential PET-MAD and D3(BJ), 2 runs (166 atoms): 3,054 to 4,293 s each on 16 vCPUs (AMD EPYC).", "r²SCAN+rVV10 relaxation of a molecule in our DFT code, with the learned potential PET-MAD choosing the steps (8 atoms): 21 s on 8 vCPUs (AMD EPYC).", "r²SCAN+rVV10 single point of a molecule in our DFT code, with a search for lower electronic states (8 atoms): 20 s on 8 vCPUs (AMD EPYC).", "r²SCAN+rVV10 search for saddles and their ends in our DFT code, with the learned potential PET-MAD choosing the steps, 2 runs (166 atoms): 6,451 to 15,014 s each on 16 vCPUs (AMD EPYC).", "search for the lowest product with the learned potential PET-MAD and D3(BJ) (166 atoms): 483 s on 16 vCPUs (AMD EPYC).", "rev-vdW-DF2 single point of a molecule in our DFT code, with a search for lower electronic states (8 atoms): 14 s on 8 vCPUs (AMD EPYC).", "RPBE single point of a molecule in our DFT code, with a search for lower electronic states (8 atoms): 6 s on 8 vCPUs (AMD EPYC).", "HSE06-D3(BJ) single point of a molecule in our DFT code, with a search for lower electronic states (8 atoms): 18 s on 8 vCPUs (AMD EPYC).", "rev-vdW-DF2 single point in our DFT code, with a search for lower electronic states, 4 runs (158 to 166 atoms): 90 to 188 s each on 16 vCPUs (AMD EPYC, Intel Xeon).", "RPBE single point in our DFT code, with a search for lower electronic states, 4 runs (158 to 166 atoms): 74 to 184 s each on 16 vCPUs (AMD EPYC, Intel Xeon).", "HSE06-D3(BJ) single point in our DFT code, with a search for lower electronic states, 3 runs (158 to 166 atoms): 22 to 33 s each on one H200.", "r²SCAN+rVV10 force constants by finite differences in our DFT code, 4 runs (158 to 166 atoms): 675 to 1,646 s each on 16 vCPUs (AMD EPYC).", "r²SCAN+rVV10 force constants by finite differences in our DFT code (8 atoms): 106 s on 8 vCPUs (AMD EPYC).", "ωB97M-V single point in our DFT code, with a search for lower electronic states (166 atoms): 76 s on one H200.", "HSE06-D3(BJ) single point in our DFT code, with a search for lower electronic states (166 atoms): 707 s on 16 vCPUs (AMD EPYC).", "a run of our DFT code that needed more memory (166 atoms): 2,160 s on 16 vCPUs (Intel Xeon).", "ωB97M-V single point in our DFT code, with a search for lower electronic states (166 atoms): 1,322 s on 32 vCPUs (AMD EPYC)."]}